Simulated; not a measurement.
{"formula": "WO3", "space_group": "P6/mmm", "property": "effective masses", "method": {"name": "r²SCAN without spin–orbit coupling or phonons, as the bare bands' conductivity masses, averaged over each edge's carriers at 300 K", "program": "The DFT code and BoltzTraP2 26.3.1"}, "notes": ["A carrier's mass is the harmonic mean over directions.", "The distance to the next band is the least at one k-point, among the states within 0.1 eV of the edge.", "Spin–orbit coupling on its heavy atoms can change the masses markedly."], "caution": "Some of these results are doubtful; see the notes after them.", "values": {"electron_mass_mₑ": 0.34, "electron_masses_by_direction_mₑ": {"in the ab plane": 0.55, "along c": 0.19}, "electron_density_of_states_mass_mₑ": 0.61, "effective_density_of_conduction_states_at_300_K_per_cm3": 1.2e+19, "conduction_bottom_at": "Γ", "distance_to_the_next_conduction_band_eV": 0.08, "hole_mass_mₑ": 2.0, "hole_masses_by_direction_mₑ": {"in the ab plane": 3.2, "along c": 1.2}, "hole_density_of_states_mass_mₑ": 6.2, "effective_density_of_valence_states_at_300_K_per_cm3": 3.9e+20, "valence_top_at": "A", "distance_to_the_next_valence_band_eV": 0.0}, "measured": ["Measured on WO3 (P21/c): electron mass 0.9 m_e (298 K, approximate value)."], "structure": {"cell": {"a": 7.381, "c": 3.797}, "sites": [["W", "3f", 0.5, 0, 0], ["O", "3g", 0.5, 0, 0.5], ["O", "6l", 0.2142, 0.4284, 0]], "relaxed_in": "r²SCAN", "starting_structure": "a calculated one from the Materials Project"}, "ground_state": {"method": "r²SCAN", "program": "dft", "energy_above_hull_meV_per_atom": 48, "magnetic_order": "none"}, "notes_on_the_results": {"notes": ["Two bands meet at the valence top.", "The gap of these bands, 0.97 eV, is well under HSE06's with spin–orbit coupling, 1.69, so a light band's mass is probably too light.", "The remaining notes are on the crystal's structure and ground state.", "The crystal lies 48 meV per atom above another structure of this formula, a measured one (COD 2106293) in space group P-1.", "At its size, the gap in r²SCAN is typically 20 to 40% too narrow, by our tests, and can be under half the real one."], "on_the_method": {"known_error": "These bands' gap is far from HSE06's, which our tests don't cover, and a light band's mass can then be off by a factor of two or more."}}, "run_times": {"this_property": ["r²SCAN single point with band energies (12 atoms, 200 k-points, bands at 42 k-points): 9 s on 4 vCPUs (AMD EPYC).", "r²SCAN single point with band energies, 5 runs (12 atoms, 200 k-points): from 7 s (bands at 174 k-points) to 10 s (bands at 320 k-points) on 16 vCPUs, summing to 43 s.", "BoltzTraP2, band interpolation and Boltzmann transport (12 atoms, 6 bands, 663 irreducible k-points): 27 s on 4 vCPUs (AMD EPYC).", "Together these used 14 vCPU-minutes."]}}